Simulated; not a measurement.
{"formula": "MnPd4In3", "space_group": "P4/mmm", "property": "electric field gradients and quadrupole couplings", "method": {"name": "r²SCAN", "program": "our DFT code", "known_error": "In our tests on 74 crystals, none a known magnet or with a U, 83 quadrupole couplings lay typically 10% from the measured ones, but small ones can be far off, and in four salts with nearly degenerate d orbitals Fe's Mössbauer splittings were mostly 1.6 to 3 times too large."}, "notes": ["The gradients are for atoms at rest. Vzz is the tensor's principal value of largest size. A coupling is the size of eQVzz/h, for the isotope's tabulated quadrupole moment Q (Stone, IAEA, INDC(NDS)-0833, 2021). A site's number counts its element's sites in the structure's order.", "Spin–orbit coupling is left out, which can move the gradients at and beside In. In our tests it moved some heavy elements' by next to nothing, and Bi's in Bi₂Se₃ by over half.", "The gradient at Pd is what is left of large parts that cancel. In our repeats of gradients over 0.3 × 10²¹ V/m² that passed our other checks, our DFT code's and VASP's sizes differed by over a quarter at 3 of 36 sites of Pd and 12 of 55 of Pt.", "The gradients are those of the magnetic state, whose order, uneven filling of the orbitals or slight distortion can give a site a gradient or an asymmetry that the structure's symmetry forbids. Where it makes a site's atoms differ, the largest is given. An NQR line leaves out the hyperfine field of that order, which would split it.", "The remaining notes are on the crystal's structure and ground state.", "r²SCAN can give a metal moments that are too large, or that the real one lacks, and can choose the wrong order."], "caution": "Some of these results are doubtful; see the notes after them.", "structure": {"cell": {"a": 4.554, "c": 6.495}, "sites": [["Mn", "1a", 0, 0, 0], ["Pd", "4i", 0, 0.5, 0.2458], ["In", "1b", 0, 0, 0.5], ["In", "1c", 0.5, 0.5, 0], ["In", "1d", 0.5, 0.5, 0.5]], "relaxed_in": "r²SCAN", "starting_structure": "a calculated one from the Alexandria database"}, "values": {"sites": {"Mn": {"Vzz_1e21_V_per_m2": -0.12, "asymmetry": 0.0, "isotope": "55Mn", "quadrupole_coupling_size_MHz": 0.94, "highest_NQR_line_MHz": 0.282}, "Pd": {"Vzz_1e21_V_per_m2": -0.68, "asymmetry": 0.69, "isotope": "105Pd", "quadrupole_coupling_size_MHz": 10.8, "highest_NQR_line_MHz": 3.0}, "In1": {"Vzz_1e21_V_per_m2": -4.41, "asymmetry": 0.0, "Vzz_axis": "along c", "isotope": "115In", "quadrupole_coupling_size_MHz": 82.3, "highest_NQR_line_MHz": 13.7}, "In2": {"Vzz_1e21_V_per_m2": 4.17, "asymmetry": 0.0, "Vzz_axis": "along c", "isotope": "115In", "quadrupole_coupling_size_MHz": 77.9, "highest_NQR_line_MHz": 13.0}, "In3": {"Vzz_1e21_V_per_m2": 0.35, "asymmetry": 0.0, "Vzz_axis": "along c", "isotope": "115In", "quadrupole_coupling_size_MHz": 6.58, "highest_NQR_line_MHz": 1.1}}}, "ground_state": {"method": "r²SCAN", "program": "our DFT code", "energy_above_hull_meV_per_atom": 7, "magnetic_order": "ferromagnetic", "kind_of_order_is_decided_in_this_method": false}, "notes_on_the_results": {"notes": ["At In3, a coarser mesh of k-points changes the gradient by 12%.", "By Löwdin's projections, In1's p orbital along the axis of Vzz holds 0.89 electrons, and the two across it 0.72 each on average; In2's p orbital along the axis of Vzz holds 0.70 electrons, and the two across it 0.86 each on average; In3's p orbital along the axis of Vzz holds 0.73 electrons, and the two across it 0.73 each on average. These counts move charge from anions to cations, so they compare only between sites with like neighbours, and to about 0.03 electron. In our tests an imbalance of under 0.2 electron followed the gradient poorly.", "At Mn and Pd, a coarser mesh of k-points may change the gradient by up to a quarter, or by 0.04 × 10²¹ V/m² where it is small.", "The remaining notes are on the crystal's structure and ground state.", "The magnetic order is undecided, since the states that were compared may fill their orbitals differently."]}, "run_times": {"this_property": ["Our DFT code, r²SCAN single point with electric field gradients, 2 runs (8 atoms, spin-polarised): 41 s (1,372 k-points) and 75 s (2,916 k-points) on 16 vCPUs (AMD EPYC).", "Our DFT code, r²SCAN single point (8 atoms, 640 k-points, spin-polarised): 76 s on 4 vCPUs (AMD EPYC).", "Together these used 36 vCPU-minutes."]}}